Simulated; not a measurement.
{"formula": "C20H26Cl6N6O4Pu", "space_group": "P-1", "property": "spin–orbit splittings at the band edges", "method": {"name": "r²SCAN with spin–orbit coupling", "program": "dft", "known_error": "In our tests on 11 semiconductors with no atom heavier than tellurium, r²SCAN's split-off energies were typically 5% under the measured ones (in Carrier and Wei, arXiv:cond-mat/0403409), while its gaps are usually too narrow, and its spin splittings have had only one test against measurement (Sakano et al., arXiv:1205.3005)."}, "notes": ["The bands, and so the gap, were made self-consistent with spin–orbit coupling, with no atom moved.", "The crystal has an inversion, which with time reversal keeps every level twofold, so no band's spins are split.", "Coordinates of k are in the reciprocal axes of the conventional cell.", "The remaining notes are on the crystal's structure and ground state.", "The ground state's two gaps alone don't show whether spin–orbit coupling has inverted the bands.", "With spin–orbit coupling a gap in r²SCAN+rVV10 is usually too narrow, unless the bands are inverted, so it needn't be nearer the real one than the gap without."], "caution": "The crystal's structure or ground state is in some doubt; see the notes after the results.", "values": {"r²SCAN_gap_without_the_coupling_eV": 0.51, "r²SCAN_gap_with_the_coupling_eV": 0.3, "valence_top_at": "near k = (0.42, 0.17, 0.42)", "conduction_bottom_at": "zone-boundary point k = (0.5, 0, 0)", "valence_spin_splitting_meV": 0, "valence_spin_splitting_coefficient_α_eV_Å": 0, "conduction_spin_splitting_meV": 0, "conduction_spin_splitting_coefficient_α_eV_Å": 0}, "structure": {"cell": {"a": 6.894, "b": 9.667, "c": 11.393, "alpha": 72.03, "beta": 72.38, "gamma": 77.76}, "sites": [["N", "2i", 0.2384, 0.0153, 0.4317], ["N", "2i", 0.2938, 0.5863, 0.6442], ["N", "2i", 0.3272, 0.3751, 0.012], ["H", "2i", 0.1414, 0.3221, 0.6252], ["H", "2i", 0.1522, 0.7048, 0.8535], ["H", "2i", 0.1895, 0.5638, 0.0686], ["H", "2i", 0.1956, 0.9383, 0.2914], ["H", "2i", 0.2181, 0.6788, 0.4203], ["H", "2i", 0.2314, 0.1242, 0.3765], ["H", "2i", 0.2397, 0.3581, 0.4772], ["H", "2i", 0.286, 0.0806, 0.5763], ["H", "2i", 0.2927, 0.512, 0.5958], ["H", "2i", 0.3283, 0.8303, 0.7125], ["H", "2i", 0.332, 0.3236, 0.105], ["H", "2i", 0.4281, 0.3121, 0.7278], ["H", "2i", 0.4521, 0.1876, 0.9504], ["Pu", "1a", 0, 0, 0], ["C", "2i", 0.221, 0.9069, 0.3859], ["C", "2i", 0.2279, 0.5934, 0.8672], ["C", "2i", 0.234, 0.7646, 0.4581], ["C", "2i", 0.2437, 0.5165, 0.9878], ["C", "2i", 0.2705, 0.7303, 0.58], ["C", "2i", 0.2716, 0.9869, 0.5477], ["C", "2i", 0.2903, 0.8466, 0.6237], ["C", "2i", 0.3009, 0.5222, 0.7687], ["C", "2i", 0.3782, 0.3725, 0.7996], ["C", "2i", 0.3914, 0.3018, 0.9215], ["O", "2i", 0.0668, 0.1081, 0.0754], ["O", "2i", 0.2617, 0.3555, 0.5592], ["Cl", "2i", 0.0792, 0.7668, 0.1832], ["Cl", "2i", 0.2295, 0.3418, 0.3005], ["Cl", "2i", 0.3815, 0.9661, 0.8622]], "relaxed_in": "r²SCAN+rVV10", "starting_structure": "a measured one from the Crystallography Open Database"}, "ground_state": {"method": "r²SCAN+rVV10", "program": "dft", "energy_above_hull_meV_per_atom": 234, "magnetic_order": "none"}, "notes_on_the_results": {"notes": ["Without the coupling, neither edge is a threefold level that lies clear of the other bands, so no split-off energy is given.", "The remaining notes are on the crystal's structure and ground state.", "In our tests on crystals of molecules, so narrow a gap in r²SCAN+rVV10 was typically 25 to 40% narrower than HSE06's, which may itself be too narrow."]}, "run_times": {"this_property": ["r²SCAN single point, 2 runs (63 atoms): 28 s (18 k-points) and 1.8 min (72 k-points) on 16 vCPUs (Intel Xeon).", "r²SCAN single point with band energies, 2 runs (63 atoms, 45 k-points): 92 s (bands at 37 k-points) and 2.2 min (bands at 101 k-points) on 16 vCPUs (Intel Xeon).", "r²SCAN+SOC single point with band energies (63 atoms, 24 k-points, with a search for the band edges over many further k-points): 38 min on 16 vCPUs (Intel Xeon).", "Together these used 12 vCPU-hours."]}}